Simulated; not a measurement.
{"formula": "Sr2HfRuO6", "space_group": "I4/m", "property": "magnetic ground state among collinear orders", "method": {"name": "r²SCAN", "program": "dft", "known_error": "On oxides and halides that come out as metals without a U in our tests, it told rightly whether a magnet has a net moment or is an antiferromagnet in 25 of 44, and gave moments to 32 of 38 that have no magnetic order. Its competing phases and elements may have used one too. Put on one zero, their energies agreed within 0.13 meV per atom in nine of ten, but about one magnetic run in fifty ended in another state."}, "notes": ["The moments are spins alone, and a site's is that within a sphere whose radius is about 0.4 of its atom's shortest bond. That holds only a third to three quarters of a 4d or 5d ion's spin.", "A label such as O1 counts that element's sites, in the structure's order.", "The values with spin–orbit coupling rest on a further run, with no atom moved and the spins started along c. All the others leave it out.", "Without a U, r²SCAN can turn an insulating oxide or halide with moments into a metal.", "The magnetic orders were compared without spin–orbit coupling, which is strong on Ru, and can change which is lowest.", "r²SCAN can give a metal moments that are too large, or that the real one lacks, and can choose the wrong order."], "caution": "Some of these results are doubtful; see the notes after them.", "values": {"magnetic_order": "ferromagnetic", "kind_of_order_is_decided_in_this_method": true, "net_moment_μB_per_formula_unit": 2.0, "magnetisation_T": 0.18, "site_moments_μB": {"Ru": 1.13, "O1": 0.08, "O2": 0.09}, "spin_polarisation_at_fermi_level_percent": -100, "whole_band_gap_of_the_insulating_spin_eV": 2.71, "with_spin_orbit": {"sizes_of_spin_moments_μB": {"Ru": 1.13}, "net_spin_moment_μB_per_formula_unit": 1.99}, "without_it_on_the_same_k_points": {"sizes_of_spin_moments_μB": {"Ru": 1.13}, "net_spin_moment_μB_per_formula_unit": 2.0}, "list_of_orders": [{"order": "parallel spins", "energy_meV_per_magnetic_atom": 0}, {"order": "spins opposed in half of the Ru–Ru pairs at 5.64 Å and 1/4 at 5.68 Å", "energy_meV_per_magnetic_atom": 35}, {"order": "spins opposed in all of the Ru–Ru pairs at 5.64 Å and half at 5.68 Å", "energy_meV_per_magnetic_atom": 36}, {"order": "spins opposed in half of the Ru–Ru pairs at 5.64 Å and half at 5.68 Å", "energy_meV_per_magnetic_atom": 42}]}, "structure": {"cell": {"a": 5.643, "c": 8.088}, "sites": [["Sr", "4d", 0, 0.5, 0.25], ["Hf", "2a", 0, 0, 0], ["Ru", "2b", 0, 0, 0.5], ["O", "4e", 0, 0, 0.2541], ["O", "8h", 0.2157, 0.2937, 0]], "relaxed_in": "r²SCAN", "starting_structure": "a calculated one, made by putting other elements into a structure from the Materials Project or the Crystallography Open Database and relaxing it with the learned potential PET-OMat"}, "ground_state": {"method": "r²SCAN", "program": "dft", "energy_above_hull_meV_per_atom": 8}, "notes_on_the_results": {"notes": ["By their coarse meshes of k-points, the list's energies can be several meV off.", "The polarisation is averaged over about 0.1 eV, and is negative since it favours the minority spin.", "This is the lowest state found from eight collinear starts. The list's distances and energies, per Ru, are from rougher runs with fewer k-points, on the structure relaxed from parallel spins. With the two compared states relaxed and with the full k-points, the best other state lies 21 meV per Ru higher. The list leaves out further states, from +147 up.", "The Ru ions lie on a symmetry axis and, by a rough count from the net moment, may have their d level partly filled. Uniform strains that split it led to no clearly lower state, but no run started from a Jahn–Teller distortion that alternates from ion to ion. So r²SCAN could have missed a gap that needs such a distortion, or an order of the orbitals or charges.", "It is a half-metal, with its gap in the majority spin."]}}